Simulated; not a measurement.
{"formula": "Ba3Ga2Sn4", "space_group": "C2/m", "property": "relaxed structure and formation energy", "method": {"name": "r²SCAN", "program": "dft", "known_error": "On alloys and other crystals with few anions or none in our tests, it missed measured formation enthalpies by 0.05 eV per atom and volumes by 1.5% on average. Its competing phases and elements may have used any of our builds. Put on one zero, their energies agreed within 0.13 meV per atom in nine of ten, but about one magnetic run in fifty ended in another state."}, "notes": ["A learned potential took the relaxation's first steps, and DFT finished it. No distortion of lower symmetry was looked for, except any that an order of spins or orbitals brings, so the crystal may be unstable against one.", "The values with spin–orbit coupling rest on a further run, with no atom moved. All the others leave it out.", "The hull is built from a list of measured and predicted phases of these elements, in the same method. Most of those were relaxed by a learned potential and then loosely by DFT, which in a few left the potential's cell as it was.", "The states at the Fermi level are averaged over about 0.1 eV.", "A label such as Ba1 counts that element's sites, in the structure's order.", "The formation energy is relative to bcc Ba, α-Ga and grey Sn.", "Our list of phases has no other structure of this formula, so none was compared.", "r²SCAN puts grey tin, the reference for Sn, about 0.1 eV per atom too far below white tin, the metal (against the real difference in Mehl et al., arXiv:2010.07168). So a metal's formation energy can be about 0.1 eV too high for each Sn atom, as our fit to measured intermetallics also finds, with a wide scatter. That changes its energy above the hull only where elemental Sn is a competing phase."], "values": {"formation_energy_eV_per_atom": -0.666, "energy_above_hull_meV_per_atom": 14, "cohesive_energy_eV_per_atom": 3.43, "band_gap_eV": 0.0, "states_at_fermi_level_per_eV_per_atom": 0.5, "unenhanced_sommerfeld_coefficient_mJ_per_K2_per_mol_of_atoms": 1.17, "density_g_per_cm3": 5.7, "volume_Å3_per_atom": 33.23, "magnetic_order": "none", "formation_energy_with_spin_orbit_eV_per_atom": -0.668, "band_gap_with_spin_orbit_eV": 0.0, "states_at_fermi_level_with_spin_orbit_per_eV_per_atom": 0.5, "dimensions_of_bonding": 3, "is_polar": false, "nearest_neighbours_Å": {"Ga–Sn": 2.74, "Ba–Ga": 3.36}, "neighbours": {"Ba1": "4 Ga at 3.43 Å and 8 Sn (2 at 3.61, 2 at 3.93 and 4 at 4.04 Å)", "Ba2": "1 Ga at 3.36 Å and 7 Sn at 3.54 to 3.97 Å [1 more Sn at 4.21 Å]", "Ga": "3 Sn (1 at 2.74 and 2 at 2.75 Å) and 3 Ba (1 at 3.36 and 2 at 3.43 Å)", "Sn1": "2 Ga at 2.75 Å, 1 Sn at 2.93 Å and 6 Ba at 3.58 to 3.97 Å", "Sn2": "1 Ga at 2.74 Å, 2 Sn at 2.90 Å and 5 Ba (2 at 3.54, 1 at 3.61 and 2 at 4.04 Å) [1 more Ba at 4.21 Å]"}, "lowest_mixture_of_other_formulas": [{"formula": "BaGaSn", "space_group": "P6_3/mmc", "share_of_atoms": 0.667, "formation_energy_eV_per_atom": -0.673, "structure_is_by_analogy": true}, {"formula": "BaSn2", "space_group": "P-3m1", "share_of_atoms": 0.333, "formation_energy_eV_per_atom": -0.696, "structure_is_from": "the Materials Project"}], "energy_above_that_mixture_meV_per_atom": 14}, "structure": {"cell": {"a": 13.416, "b": 4.627, "c": 9.648, "beta": 92.91}, "sites": [["Ba", "2a", 0, 0, 0], ["Ba", "4i", 0.339, 0, 0.3378], ["Ga", "4i", 0.4233, 0, 0.7551], ["Sn", "4i", 0.0775, 0, 0.3982], ["Sn", "4i", 0.2584, 0, 0.9109]], "relaxed_in": "r²SCAN", "before_relaxation": {"source": "a calculated one from the Alexandria database", "space_group": "C2/m", "cell": {"a": 13.422, "b": 4.693, "c": 9.702, "beta": 93.91}, "sites": [["Ba", "2a", 0, 0, 0], ["Ba", "4i", 0.3386, 0, 0.3379], ["Ga", "4i", 0.4255, 0, 0.7571], ["Sn", "4i", 0.0777, 0, 0.3986], ["Sn", "4i", 0.2589, 0, 0.9109]]}}, "notes_on_the_results": {"notes": ["The relaxed crystal is itself among the listed phases, one from Alexandria.", "No moments survive from a start with parallel spins."]}, "run_times": {"relaxation_and_ground_state": ["The learned potential PET-MAD, first guess at the structure, which DFT may not use (9 atoms): 12 s on 4 vCPUs (AMD EPYC).", "r²SCAN single point, 2 runs (9 atoms): 12 s (108 k-points, light settings) and 14 s (30 k-points, spin-polarised) on 4 vCPUs (AMD EPYC).", "r²SCAN single point, 2 runs (9 atoms): 9 s (108 k-points, spin-polarised, light settings) and 12 s (324 k-points) on 16 vCPUs (AMD EPYC).", "r²SCAN relaxation (9 atoms, 128 k-points, 7 steps): 20 s on 16 vCPUs (AMD EPYC).", "r²SCAN single point with band energies (9 atoms, 144 k-points, bands at 236 k-points): 14 s on 16 vCPUs (AMD EPYC).", "r²SCAN single point with density of states (9 atoms, 60 k-points, 480-point k-mesh for the density of states): 13 s on 16 vCPUs (AMD EPYC).", "r²SCAN+SOC single point with density of states (9 atoms, 60 k-points, 480-point k-mesh for the density of states): 34 s on 16 vCPUs (AMD EPYC).", "Together these used 30 vCPU-minutes."]}}